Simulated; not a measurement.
{"formula": "Zn2Sn2SbP3", "space_group": "C2", "property": "quasiparticle band gap", "method": {"name": "G₀W₀ from r²SCAN, without phonons or spin–orbit coupling, but for the values that name the coupling", "program": "dft", "known_error": "In our tests on 16 semiconductors with heavy atoms, none an oxide, G₀W₀ from r²SCAN missed the measured band gap by 0.2 eV on average without spin–orbit coupling, and by 0.13 with it."}, "notes": ["For the gap with spin–orbit coupling, each band edge is moved as the coupling moves it in r²SCAN.", "The DFT code gives the quasiparticle levels, and our own scripts extrapolate them in plane waves and k-points and interpolate them onto a denser mesh of k-points."], "values": {"band_gap_eV": 1.07, "gap_type": "direct", "valence_top_at": "Γ", "conduction_bottom_at": "Γ", "least_direct_gap_eV": 1.07, "numerical_error_eV": 0.06, "quasiparticle_weight_at_valence_top": 0.76, "quasiparticle_weight_at_conduction_bottom": 0.77, "gap_between_the_same_states_in_r²SCAN_eV": 0.7, "gap_between_the_same_states_with_bare_exchange_eV": 5.7, "band_gap_with_spin_orbit_eV": 1.02, "least_direct_gap_with_spin_orbit_eV": 1.02}, "structure": {"cell": {"a": 12.957, "b": 5.784, "c": 5.799, "beta": 116.56}, "sites": [["Zn", "4c", 0.1353, 0, 0.8619], ["Sn", "4c", 0.1284, 0.5349, 0.3912], ["Sb", "2a", 0, 0.2332, 0], ["P", "2b", 0, 0.7947, 0.5], ["P", "4c", 0.25, 0.2703, 0.7678]], "relaxed_in": "r²SCAN+rVV10", "starting_structure": "a calculated one from the Open Quantum Materials Database"}, "ground_state": {"method": "r²SCAN+rVV10", "program": "dft", "energy_above_hull_meV_per_atom": 32, "band_gap_eV": 0.68, "band_gap_with_spin_orbit_eV": 0.62, "magnetic_order": "none"}, "notes_on_the_results": {"notes": ["G₀W₀ starts from r²SCAN without rVV10, whose gap on this structure is 0.70 eV.", "On 72 k-points, with the screening and the empty bands cut off at 100 eV, G₀W₀'s gap is an unconverged 1.05 eV. Extrapolating the mesh, from 30 and 72 points, changes that by +0.04 eV. Extrapolating the basis, by runs with harder PAW files and cutoffs of up to 260 eV on a coarser mesh, and by a remainder that is fitted to higher cutoffs in small cells, changes it by −0.03 eV. The numerical error is about ±0.06 eV, mostly from the basis."]}, "run_times": {"this_property": ["G₀W₀@r²SCAN quasiparticle energies with their ground state, 4 runs (8 atoms): from 11 s (4 k-points, 482 bands, 100 eV screening cutoff) to 56 s (30 k-points, 482 bands, 100 eV screening cutoff) on 4 vCPUs (AMD EPYC), summing to 1.8 min.", "G₀W₀@r²SCAN quasiparticle energies with their ground state, 2 runs (8 atoms): 18 s (4 k-points, 1,910 bands, 260 eV screening cutoff) and 54 s (72 k-points, 482 bands, 100 eV screening cutoff) on 16 vCPUs.", "r²SCAN+rVV10 single point with band energies (8 atoms, 128 k-points, bands at 32 k-points): 6 s on 16 vCPUs (AMD EPYC).", "r²SCAN single point, 2 runs (8 atoms): 7 s (48 k-points) and 11 s (200 k-points) on 4 vCPUs (AMD EPYC).", "r²SCAN single point with band energies (8 atoms, 128 k-points, bands at 194 k-points): 10 s on 16 vCPUs (AMD EPYC).", "r²SCAN single point with band energies, 2 runs (8 atoms, 128 k-points): 6 s (bands at 2 k-points) and 9 s (bands at 5 k-points) on 4 vCPUs (AMD EPYC).", "r²SCAN+SOC single point with band energies (8 atoms, 75 k-points, with a search for the band edges over many further k-points): 11 s on 16 vCPUs (AMD EPYC).", "r²SCAN+rVV10 single point with band energies (8 atoms, 128 k-points, bands at 2 k-points): 18 s on 4 vCPUs (Intel Xeon).", "Together these used 37 vCPU-minutes."]}}